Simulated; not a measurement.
{"formula": "CsAgPSe3", "space_group": "P2_1/c", "property": "band gap under pressure", "method": {"name": "r²SCAN+rVV10, from cells of slightly less and more volume with the shape and atoms relaxed, at 0 K", "program": "dft", "known_error": "In our tests of r²SCAN on nine mostly stiff crystals without moments, the gap's dE/d ln V was on average 1.0 eV from the measured one and its dE/dP 7 meV per GPa, though a soft crystal's error per GPa can be many times that."}, "notes": ["The remaining notes are on the crystal's structure and ground state.", "r²SCAN+rVV10 puts Cu's and Ag's filled d levels too high, so such a compound's gap is typically 0.6 to 1.1 eV too narrow, and can close."], "caution": "Some of these results are doubtful; see the notes after them.", "values": {"gap_slope_with_pressure_meV_per_GPa": -19.4, "gap_slope_with_log_volume_eV": 0.37, "least_direct_gap_slope_with_log_volume_eV": -0.13, "hydrostatic_bulk_modulus_GPa": 19.1}, "structure": {"cell": {"a": 6.784, "b": 12.468, "c": 10.251, "beta": 125.39}, "sites": [["Cs", "4e", 0.2425, 0.1676, 0.4877], ["Ag", "4e", 0.1801, 0.561, 0.639], ["P", "4e", 0.3468, 0.5409, 0.3834], ["Se", "4e", 0.0672, 0.0829, 0.7469], ["Se", "4e", 0.2379, 0.6808, 0.457], ["Se", "4e", 0.4926, 0.5922, 0.2514]], "relaxed_in": "r²SCAN+rVV10", "starting_structure": "a calculated one from the Materials Project"}, "ground_state": {"method": "r²SCAN+rVV10", "program": "dft", "energy_above_hull_meV_per_atom": 0, "band_gap_eV": 1.81, "magnetic_order": "none"}, "notes_on_the_results": {"notes": ["With 2% less and more volume (steps of 0.02 in ln V), and the shape and atoms relaxed, the pressure changes by +0.41 and −0.36 GPa, which is a bulk modulus of 19.1 GPa. Each 1% of volume changes a by 0.20%, b by 0.31% and c by 0.39%, and the angles too.", "The r²SCAN+rVV10 gap changes by −7 meV when squeezed and by +8 meV when stretched, so dE/d ln V is 0.37 eV and dE/dP is −19.4 meV per GPa.", "The least direct gap changes by +3 meV when squeezed and by −2 meV when stretched, so its dE/d ln V is −0.13 eV and its dE/dP is 6.7 meV per GPa.", "A slope of under 1 eV in the volume is within the method's error, so even its sign is unsure."]}, "run_times": {"this_property": ["r²SCAN+rVV10 relaxation in a fixed cell, 7 runs (24 atoms, 60 k-points): from 24 s (1 step) to 72 s (6 steps) on 16 vCPUs (AMD EPYC), summing to 6.1 min.", "r²SCAN+rVV10 single point with band energies, 3 runs (24 atoms, 20 k-points, bands at 42 k-points): 19 to 26 s each on 16 vCPUs (AMD EPYC), summing to 70 s.", "Together these used 1.9 vCPU-hours."]}}